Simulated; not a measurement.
{"material": "amorphous SiO₂/largely crystalline HfO₂ with an oxide layer of 50% Mg and 50% Nb, at 10.9×10¹⁴ cations/cm²", "family": "thinner and thicker dipole layers between amorphous silica and largely crystalline hafnia", "design": {"dopant": "Mg", "codopant": "Nb", "share": 50, "cations": 12}, "added_cations_1e14_per_cm2": {"Mg": 5.44, "Nb": 5.44}, "method": "Learned potentials made this structure. NEP89 quenched the two films, and PET-MAD relaxed them, and then, with every mass set to 25 u, melted the middle of the stack at 5000 K, held it at 3200 K for 4.5 ps, cooled it to 1400 K in 9 ps and then to 100 K, and relaxed it. r²SCAN at 500 eV (PAW, Γ point, dipole correction) then relaxed it for up to 12 steps, towards 0.12 eV/Å. Atoms tagged 0 stayed where the potentials put them, and those tagged 2 moved as one body. The undoped stacks' and crystalline oxides' values were calculated beforehand in the DFT code, with the same PAW files. A threshold shift is the vacuum step of a blank, which is the same stack with a layer of HfO₂, less this stack's. The blank's layer has as many cations as this one. What HSE06 adds to the blank is taken from a blank with eight. No cell was tested for whether bonds still join the silica to the hafnia.", "check_against_measurements": "At this dose the method failed its check. With La, Al and Y, mean shifts from the blank were 0.37 V off, where predicting no shift gives 0.29, though the three came out in the measured order. From the stack with no layer, which wasn't the check's zero, they were 0.20 V off. The measured values were interpolated or scaled from other doses, and the other elements and quantities are unchecked at this one. Measured with Mg alone, in other stacks: −0.2 V (Ritzenthaler et al., ICICDT 2015) and −0.5 V (Sato et al., VLSI Symposium 2008), both at unknown doses. No measured shift was compared for Nb.", "limits": "There is no silicon channel, gate metal or fixed charge, and the layer was put at the interface by hand. The potentials have no explicit long-range electrostatics. PET-MAD's energies favour large dipoles more than r²SCAN's do, so it probably exaggerates differences between layers. The slab's free faces can set its gap. The melt's height is fixed by an assumed volume for each oxide, which the added thickness mostly repeats.", "note": "This is one small glass. Its step scatters from glass to glass by 0.6 to 1.2 V, depending on the layer, so only the mean of many is a prediction. A state's shares are as the DFT code divides it among the atoms, and another division would give other shares.", "zero_of_the_shifts": "The blank only adds HfO₂ to HfO₂, which should shift nothing, yet its vacuum step lies 0.41 ± 0.05 V from that of the stack with no layer, for an unknown cause. So the zero of these shifts is unsure by about that much, and those from the blank were mostly more negative than the measured ones. This layer's mean shift is negative from the blank and positive from the stack with no layer, so the calculation doesn't show which way it moves a threshold.", "threshold_shift_of_all_cells_V": {"mean": -0.16, "standard_error": 0.075, "cells": 128, "mean_from_the_stack_with_no_layer": 0.25}, "r2SCAN": {"vacuum_step_hafnia_less_silica_eV": -0.76, "slab_gap_eV": 3.548, "highest_filled_state_shares": {"O": 0.94, "Si": 0.0, "Hf": 0.04, "Mg": 0.01, "Nb": 0.02}, "lowest_empty_state_shares": {"O": 0.31, "Si": 0.0, "Hf": 0.05, "Mg": 0.0, "Nb": 0.63}, "threshold_shift_V": -0.269, "largest_force_left_eV_per_angstrom": 0.098, "dopants": {"Mg": {"effective_coordination_number": 4.11, "oxygen_bond_angstrom": 2.005, "share_of_its_oxygens_on_Si": 0.58, "share_of_its_oxygens_on_Hf": 0.42}, "Nb": {"effective_coordination_number": 4.61, "oxygen_bond_angstrom": 1.911, "share_of_its_oxygens_on_Si": 0.23, "share_of_its_oxygens_on_Hf": 0.54}}, "Si_O_Si_bridges": 39, "oxygens_on_one_Si": 18, "O_O_bonds": 0}, "structure_from_the_learned_potentials": {"cell_angstrom": [10.5, 10.5, 30.0], "elements": "O Si O Si O O Si Si O Si O Si O O O O Si O O O O Si Si O O O Si O O O O O Si O O O O Si O O O O Si O O Si Si Si O O O Si O O Si O O O O O O Si Si O O O O O Si Si Si Si O Hf O O Hf O O O Hf Hf O O O Hf O Hf O Hf O O Hf O O O O Hf O O O O O Hf Hf O O Hf Hf O O Hf Hf O Hf O O Hf O O O O O O O O Hf O Hf O Hf O O O O O O Hf O O O Hf Hf Hf O Mg O O Mg O O Nb O O O O O O O O O Mg Nb O O O Nb O Nb Mg Mg Nb Mg O O O Nb", "tags": "001110000111110001010111100110010101011101101011111100110110000000000011112222222112121111212222121111112121222222222121111222211122121211112111111111111111111111111111111111111", "positions_angstrom": [[10.264, 2.8, 5.356], [2.263, 7.018, 6.9], [0.96, 5.454, 14.347], [6.843, 1.196, 12.055], [1.652, 5.802, 10.656], [3.798, 2.827, 8.145], [10.419, 5.594, 7.396], [8.931, 3.667, 5.864], [3.517, 6.931, 5.897], [8.067, 9.612, 13.943], [4.114, 0.9, 9.826], [3.604, 2.433, 9.689], [8.479, 4.53, 11.382], [2.072, 2.495, 10.116], [2.628, 7.058, 8.481], [5.298, 7.05, 7.721], [6.586, 6.3, 8.313], [7.06, 10.374, 12.927], [7.691, 7.498, 8.378], [8.888, 6.939, 10.646], [1.378, 5.684, 6.717], [10.172, 1.174, 14.967], [4.454, 3.128, 12.329], [9.26, 2.555, 9.895], [0.498, 0.2, 10.994], [4.754, 1.205, 6.204], [3.985, 2.627, 6.541], [6.726, 0.938, 10.435], [8.789, 0.282, 14.936], [5.816, 10.239, 8.174], [1.142, 0.468, 5.986], [5.288, 9.37, 10.774], [9.658, 3.0, 8.426], [3.368, 7.794, 10.925], [2.437, 2.69, 5.992], [9.335, 7.96, 19.174], [10.167, 6.987, 8.172], [7.649, 5.88, 11.102], [4.475, 3.375, 10.691], [5.479, 1.877, 12.582], [7.506, 3.908, 5.078], [0.905, 8.206, 10.347], [5.518, 0.097, 9.754], [3.308, 9.922, 7.296], [0.181, 3.188, 12.009], [5.055, 7.336, 6.134], [0.358, 9.699, 9.818], [9.06, 7.686, 9.163], [6.622, 5.73, 9.835], [8.188, 2.086, 12.277], [9.315, 9.241, 9.452], [1.963, 6.663, 14.195], [1.452, 8.335, 6.392], [1.031, 9.946, 8.392], [2.177, 7.158, 10.064], [3.232, 9.943, 12.641], [5.306, 8.948, 5.91], [2.38, 7.692, 15.474], [6.901, 6.371, 12.406], [5.923, 6.235, 5.268], [10.247, 4.506, 8.578], [1.723, 9.815, 6.971], [6.281, 4.722, 5.84], [6.855, 5.044, 7.329], [4.933, 3.802, 5.911], [8.547, 2.899, 7.247], [9.44, 5.187, 6.174], [0.447, 2.175, 7.841], [0.943, 2.064, 6.271], [4.836, 10.209, 6.868], [4.183, 8.842, 11.841], [9.149, 3.065, 11.465], [2.314, 10.163, 19.236], [0.606, 9.184, 19.644], [0.64, 6.313, 24.858], [0.634, 8.755, 24.92], [9.389, 2.367, 24.497], [2.385, 6.362, 22.9], [4.135, 6.312, 24.857], [2.386, 1.115, 22.916], [2.385, 7.608, 24.489], [3.037, 7.053, 17.393], [5.851, 0.019, 19.405], [9.386, 9.087, 23.107], [2.923, 2.797, 12.768], [5.888, 2.367, 24.497], [3.959, 2.505, 20.436], [5.697, 1.395, 20.744], [9.294, 5.766, 15.964], [2.341, 6.251, 20.758], [5.883, 6.366, 22.899], [9.815, 2.767, 14.737], [0.638, 4.95, 23.382], [2.386, 3.833, 23.1], [7.637, 8.755, 24.922], [0.637, 3.512, 24.916], [3.88, 5.357, 17.393], [9.386, 7.611, 24.49], [0.361, 3.917, 17.388], [4.055, 0.017, 21.273], [7.543, 6.896, 17.484], [7.339, 9.478, 17.589], [1.656, 2.12, 18.782], [9.406, 6.523, 20.764], [4.136, 10.202, 23.398], [0.646, 2.412, 21.042], [9.389, 6.363, 22.903], [4.29, 3.901, 18.75], [7.638, 10.203, 23.4], [5.888, 3.838, 23.103], [7.638, 1.07, 24.875], [2.387, 2.365, 24.498], [0.636, 10.202, 23.398], [9.39, 3.833, 23.098], [7.64, 4.949, 23.379], [0.64, 1.068, 24.874], [4.134, 8.753, 24.918], [9.353, 1.301, 20.803], [4.138, 1.067, 24.873], [5.177, 4.375, 13.06], [4.198, 5.552, 21.258], [0.564, 5.132, 21.2], [7.72, 10.432, 21.258], [5.888, 9.091, 23.11], [7.64, 3.512, 24.912], [5.887, 1.119, 22.916], [5.886, 7.609, 24.489], [2.431, 4.675, 19.478], [7.401, 9.173, 19.68], [0.705, 7.638, 20.895], [4.136, 4.949, 23.381], [2.385, 9.088, 23.107], [7.717, 5.072, 21.163], [9.387, 1.114, 22.917], [5.693, 8.03, 19.773], [7.635, 6.315, 24.853], [0.578, 10.388, 21.237], [2.353, 1.231, 20.643], [9.838, 8.601, 16.563], [3.877, 2.466, 17.433], [4.136, 3.51, 24.914], [0.561, 3.78, 19.482], [2.147, 9.601, 14.284], [6.044, 6.4, 20.788], [7.096, 8.837, 15.001], [1.587, 1.515, 11.826], [0.104, 1.024, 16.535], [4.656, 8.302, 17.227], [4.197, 9.295, 19.476], [0.982, 6.865, 17.844], [4.92, 8.061, 13.036], [9.444, 3.949, 16.295], [7.991, 3.6, 17.334], [7.546, 2.474, 20.996], [6.037, 5.099, 19.234], [1.375, 7.913, 13.285], [0.79, 0.577, 13.915], [7.739, 7.63, 21.08], [9.273, 2.708, 19.329], [3.002, 7.579, 19.4], [5.825, 6.496, 15.261], [1.436, 3.677, 13.818], [7.599, 3.768, 19.483], [9.349, 5.268, 19.15], [2.712, 0.044, 15.967], [1.972, 2.749, 15.483], [5.29, 6.241, 13.558], [6.091, 2.706, 19.052], [6.449, 8.069, 16.599], [10.303, 7.83, 12.095], [1.098, 4.081, 10.432], [2.261, 1.686, 16.867], [9.073, 10.35, 17.132], [9.125, 8.731, 13.21], [3.367, 6.064, 13.668], [9.467, 10.449, 19.2], [9.653, 7.035, 17.391]]}, "structure_after_r2SCAN": {"cell_angstrom": [10.5, 10.5, 30.0], "elements": "O Si O Si O O Si Si O Si O Si O O O O Si O O O O Si Si O O O Si O O O O O Si O O O O Si O O O O Si O O Si Si Si O O O Si O O Si O O O O O O Si Si O O O O O Si Si Si Si O Hf O O Hf O O O Hf Hf O O O Hf O Hf O Hf O O Hf O O O O Hf O O O O O Hf Hf O O Hf Hf O O Hf Hf O Hf O O Hf O O O O O O O O Hf O Hf O Hf O O O O O O Hf O O O Hf Hf Hf O Mg O O Mg O O Nb O O O O O O O O O Mg Nb O O O Nb O Nb Mg Mg Nb Mg O O O Nb", "tags": "001110000111110001010111100110010101011101101011111100110110000000000011112222222112121111212222121111112121222222222121111222211122121211112111111111111111111111111111111111111", "positions_angstrom": [[10.264, 2.8, 5.356], [2.263, 7.018, 6.9], [1.112, 5.204, 14.313], [6.95, 1.049, 12.028], [1.42, 5.905, 10.671], [3.798, 2.827, 8.145], [10.419, 5.594, 7.396], [8.931, 3.667, 5.864], [3.517, 6.931, 5.897], [8.238, 9.346, 13.775], [4.145, 0.85, 9.839], [3.679, 2.399, 9.689], [8.549, 4.47, 11.403], [2.157, 2.518, 10.125], [2.628, 7.058, 8.481], [5.298, 7.05, 7.721], [6.586, 6.3, 8.313], [7.245, 10.186, 12.8], [7.691, 7.498, 8.378], [8.937, 6.841, 10.585], [1.378, 5.684, 6.717], [10.38, 0.853, 14.821], [4.585, 2.95, 12.33], [9.236, 2.528, 9.874], [0.422, 0.324, 10.903], [4.754, 1.205, 6.204], [3.985, 2.627, 6.541], [6.783, 0.846, 10.41], [8.982, -0.01, 14.781], [5.816, 10.239, 8.174], [1.142, 0.468, 5.986], [5.349, 9.234, 10.677], [9.658, 3.0, 8.426], [3.478, 7.569, 10.861], [2.437, 2.69, 5.992], [9.504, 7.594, 18.971], [10.167, 6.987, 8.172], [7.71, 5.798, 11.061], [4.606, 3.277, 10.7], [5.557, 1.656, 12.58], [7.506, 3.908, 5.078], [1.019, 8.313, 10.378], [5.547, 0.039, 9.751], [3.308, 9.922, 7.296], [0.24, 3.106, 11.979], [5.055, 7.336, 6.134], [0.345, 9.731, 9.817], [9.06, 7.668, 9.154], [6.662, 5.674, 9.814], [8.231, 2.021, 12.272], [9.327, 9.206, 9.471], [2.109, 6.399, 14.072], [1.452, 8.335, 6.392], [1.031, 9.946, 8.392], [2.166, 7.166, 10.047], [3.288, 9.799, 12.436], [5.306, 8.948, 5.91], [2.616, 7.388, 15.321], [6.945, 6.3, 12.354], [5.923, 6.235, 5.268], [10.247, 4.506, 8.578], [1.723, 9.815, 6.971], [6.281, 4.722, 5.84], [6.855, 5.044, 7.329], [4.933, 3.802, 5.911], [8.547, 2.899, 7.247], [9.44, 5.187, 6.174], [0.447, 2.175, 7.841], [0.943, 2.064, 6.271], [4.836, 10.209, 6.868], [4.265, 8.672, 11.74], [9.206, 2.986, 11.455], [2.514, 9.802, 18.94], [0.846, 8.74, 19.38], [0.834, 5.866, 24.616], [0.829, 8.308, 24.677], [9.583, 1.92, 24.255], [2.58, 5.916, 22.657], [4.329, 5.865, 24.614], [2.581, 0.668, 22.673], [2.58, 7.162, 24.246], [3.238, 6.742, 17.233], [6.058, -0.364, 19.209], [9.58, 8.64, 22.864], [3.044, 2.636, 12.736], [6.083, 1.92, 24.255], [4.125, 2.114, 20.24], [5.87, 1.007, 20.528], [9.377, 5.432, 15.778], [2.522, 5.843, 20.534], [6.077, 5.92, 22.656], [10.058, 2.454, 14.603], [0.833, 4.503, 23.139], [2.581, 3.386, 22.858], [7.832, 8.308, 24.679], [0.831, 3.065, 24.674], [4.055, 5.038, 17.24], [9.58, 7.164, 24.248], [0.501, 3.612, 17.185], [4.229, -0.397, 21.031], [7.692, 6.647, 17.315], [7.524, 9.207, 17.394], [1.843, 1.756, 18.572], [9.6, 6.12, 20.537], [4.331, 9.755, 23.155], [0.833, 1.993, 20.826], [9.584, 5.916, 22.66], [4.484, 3.568, 18.582], [7.832, 9.756, 23.158], [6.082, 3.391, 22.86], [7.832, 0.623, 24.632], [2.581, 1.918, 24.255], [0.831, 9.755, 23.156], [9.585, 3.386, 22.856], [7.834, 4.502, 23.137], [0.834, 0.621, 24.632], [4.329, 8.306, 24.676], [9.569, 0.863, 20.562], [4.332, 0.62, 24.631], [5.361, 4.165, 13.07], [4.392, 5.101, 20.986], [0.739, 4.714, 20.972], [7.956, 9.982, 21.024], [6.082, 8.644, 22.868], [7.834, 3.065, 24.67], [6.082, 0.672, 22.673], [6.08, 7.162, 24.246], [2.583, 4.294, 19.248], [7.584, 8.75, 19.473], [0.888, 7.215, 20.667], [4.331, 4.502, 23.138], [2.58, 8.641, 22.864], [7.902, 4.635, 20.933], [9.582, 0.667, 22.674], [5.861, 7.646, 19.605], [7.829, 5.868, 24.61], [0.814, 9.939, 20.994], [2.535, 0.817, 20.416], [9.959, 8.262, 16.333], [4.113, 2.106, 17.288], [4.33, 3.063, 24.671], [0.734, 3.381, 19.273], [2.338, 9.322, 14.12], [6.229, 5.984, 20.55], [7.25, 8.553, 14.806], [1.697, 1.401, 11.764], [0.337, 0.649, 16.364], [4.823, 8.036, 17.123], [4.398, 8.929, 19.229], [1.16, 6.674, 17.682], [4.914, 7.919, 13.004], [9.566, 3.623, 16.128], [8.142, 3.198, 17.172], [7.753, 2.032, 20.781], [6.261, 4.722, 18.98], [1.496, 7.652, 13.196], [0.987, 0.298, 13.757], [7.921, 7.194, 20.852], [9.466, 2.297, 19.111], [3.179, 7.23, 19.243], [5.826, 6.288, 15.185], [1.562, 3.414, 13.836], [7.792, 3.344, 19.283], [9.526, 4.895, 18.921], [2.968, -0.3, 15.781], [2.186, 2.428, 15.404], [5.352, 6.058, 13.469], [6.255, 2.324, 18.88], [6.605, 7.823, 16.429], [10.472, 7.465, 11.972], [1.173, 4.08, 10.506], [2.512, 1.311, 16.727], [9.272, 10.033, 16.955], [9.275, 8.46, 13.016], [3.439, 5.783, 13.391], [9.743, 10.058, 18.957], [9.81, 6.709, 17.175]]}, "run_times": ["melt and quench of 2 cells with the learned potential PET-MAD, 64 runs (177 atoms): 2,523 to 6,088 s each on 4 vCPUs (AMD EPYC, Intel Xeon).", "r²SCAN relaxation, 128 runs (177 atoms): 108 to 919 s each on 16 vCPUs (AMD EPYC, Intel Xeon).", "HSE06 single point, 4 runs (177 atoms): 481 to 632 s each on 16 vCPUs (AMD EPYC)."]}